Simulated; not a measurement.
{"formula": "AgGaS2", "space_group": "I-42d", "property": "relaxed structure and ground state", "method": {"name": "r²SCAN", "program": "dft", "in_general": "The crystal is relaxed with density functional theory in a plane-wave PAW code, using r²SCAN, a meta-GGA functional, with spin. DFT starts from a learned potential's guess (PET-MAD or PET-OMat) where that lies near the starting structure, and from the starting structure too where the guess goes far. A few collinear magnetic orders are tried wherever a moment survives, and the relaxation keeps the starting symmetry unless such an order lowers it. All this is at 0 K, for perfectly ordered crystals, without zero-point energy, spin–orbit coupling, a Hubbard U or long-range dispersion forces."}, "structure": {"cell": {"a": 5.758, "c": 10.384}, "sites": [["Ag", "4a", 0, 0, 0], ["Ga", "4b", 0, 0, 0.5], ["S", "8d", 0.2894, 0.25, 0.125]], "relaxed_in": "r²SCAN", "starting_structure": "a measured one from the Crystallography Open Database", "before_relaxation": {"space_group": "I-42d", "cell": {"a": 5.743, "c": 10.26}, "sites": [["Ag", "4a", 0, 0, 0], ["Ga", "4b", 0, 0, 0.5], ["S", "8d", 0.28, 0.25, 0.125]]}}, "values": {"volume_Å3_per_atom": 21.52, "density_g_per_cm3": 4.66, "formation_energy_eV_per_atom": -0.634, "cohesive_energy_eV_per_atom": 3.54, "band_gap_eV": 1.57, "least_direct_gap_eV": 1.57, "magnetic_order": "none"}, "measured": ["Measured at an unlisted temperature: a = 5.743 Å and c = 10.260 Å (Hahn et al., Zeitschrift für anorganische und allgemeine Chemie, 1953; COD 1509348). The relaxed volume is 1.7% larger. In the measured cell, the relaxed fractional coordinates put every atom within 0.06 Å of its measured place."], "notes_on_the_results": {"notes": ["Relaxed AgGaS₂: space group I-42d, 8 atoms in the primitive cell, 21.52 Å³ per atom, 4.66 g/cm³", "Neighbours: Ag has 4 S at 2.56 Å [AgS₄ tetrahedron, angles 105 to 119°]. Ga has 4 S at 2.29 Å [GaS₄ tetrahedron]. S has 2 Ga at 2.29 Å (116° apart) and 2 Ag at 2.56 Å. The shortest Ag–Ag distance is 3.88 Å, Ag–Ga 3.88 Å and Ga–Ga 3.88 Å.", "Formation energy: −0.634 eV per atom, from fcc Ag (space group Fm-3m), α-Ga (space group Cmce) and orthorhombic S₈ (space group Fddd).", "Magnetism: no moments survive from a start with parallel spins.", "Band gap (r²SCAN): 1.57 eV, direct, at Γ."]}, "run_times": {"this_calculation": ["r²SCAN single point, 2 runs (8 atoms): 11 s (75 k-points, spin-polarised) and 21 s (245 k-points) on 4 vCPUs.", "r²SCAN relaxation (8 atoms, 75 k-points, 4 steps): 13 s on 4 vCPUs (Intel Xeon 6975P-C).", "r²SCAN single point with band energies, 2 runs (8 atoms, 75 k-points): 15 s (bands at 3 k-points) and 16 s (bands at 38 k-points) on 4 vCPUs (Intel Xeon).", "Together these used 5.1 vCPU-minutes."]}}